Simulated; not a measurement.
{"formula": "YPaV2O8", "space_group": "I-4m2", "property": "effective masses", "method": {"name": "r²SCAN without spin–orbit coupling or phonons, as the bare bands' conductivity masses, averaged over each edge's carriers at 300 K", "program": "The DFT code and BoltzTraP2 26.3.1"}, "notes": ["A carrier's mass is the harmonic mean over directions.", "The distance to the next band is the least at one k-point, among the states within 0.1 eV of the edge.", "A density-of-states mass is that of one band with both spins which would hold as many carriers.", "The moments are held in their order, which a real crystal may have lost at 300 K. Another order, even of nearly the same energy, can halve or double a heavy mass.", "Values are capped at 50 mₑ. A heavier mass is only rough, and the interpolation's noise can make it far too light.", "In reality an actinide's 5f bands are much changed by spin–orbit coupling and by correlation, which are left out, so the figures for any edge that is made of them are only a rough guide.", "Coordinates of k are in the reciprocal axes of the conventional cell.", "The remaining notes are on the crystal's structure and ground state.", "Few compounds of Pa have been made, so a missing competing phase is likelier than usual.", "r²SCAN can choose the wrong magnetic order, or give one to a crystal that really has none."], "caution": "Some of these results are doubtful; see the notes after them.", "values": {"electron_mass_mₑ": 3.9, "electron_masses_by_direction_mₑ": {"in the ab plane": 14, "along c": 1.6}, "electron_density_of_states_mass_mₑ": 5.9, "effective_density_of_conduction_states_at_300_K_per_cm3": 3.6e+20, "conduction_bottom_at": "near k = (0, 0, 0.42)", "distance_to_the_next_conduction_band_of_its_spin_eV": 0.18, "distance_to_the_conduction_bottom_of_the_other_spin_eV": 0.06, "hole_mass_mₑ": 3.3, "hole_masses_by_direction_mₑ": {"in the ab plane": 2.2, "along c": "over 50"}, "hole_density_of_states_mass_mₑ": 5.8, "effective_density_of_valence_states_at_300_K_per_cm3": 3.5e+20, "valence_top_at": "zone-boundary point k = (0.5, 0.5, 0.5)", "distance_to_the_next_valence_band_of_its_spin_eV": 0.11, "distance_to_the_valence_top_of_the_other_spin_eV": "over 3"}, "structure": {"cell": {"a": 7.05, "c": 6.511}, "sites": [["Y", "2a", 0, 0, 0], ["Pa", "2c", 0, 0.5, 0.25], ["V", "2b", 0, 0, 0.5], ["V", "2d", 0, 0.5, 0.75], ["O", "8i", 0.1958, 0, 0.6908], ["O", "8i", 0.3167, 0, 0.0794]], "relaxed_in": "r²SCAN", "starting_structure": "a calculated one from the Alexandria database"}, "ground_state": {"method": "r²SCAN", "program": "dft", "energy_above_hull_meV_per_atom": 75, "magnetic_order": "ferromagnetic"}, "notes_on_the_results": {"notes": ["Holes, whose edge lies at the zone-boundary point k = (0.5, 0.5, 0.5): 2.23 mₑ in the ab plane and 69 along c, with a harmonic mean of 3.30. Their density-of-states mass, that of one band with both spins which would hold as many carriers as all their valleys do, is 5.84 mₑ. At the edge's own wavevector, the next band of its spin lies 0.36 eV lower. Among the states within 0.1 eV of the edge, that vertical distance falls to about 0.11 eV. The other spin's edge lies about 3.17 eV lower.", "The gap of these bands, 0.11 eV, is well under HSE06's, 1.47, but HSE06 can overstate the gaps of such compounds, so either may be the nearer.", "The real crystal may be a metal, without these band edges.", "The remaining notes are on the crystal's structure and ground state.", "Without a U, the gap in r²SCAN of a compound with moments on an open d shell can be several times too narrow."], "on_the_method": {"known_error": "We have no test on magnets or on bands as narrow as its electrons' and holes', whose masses depend strongly on the functional, and whose real carriers often hop as small polarons."}}, "run_times": {"this_property": ["r²SCAN single point with band energies, 6 runs (12 atoms, 768 k-points, spin-polarised): from 27 s (bands at 2 k-points) to 81 s (bands at 320 k-points) on 16 vCPUs (Intel Xeon), summing to 5.5 min.", "BoltzTraP2, band interpolation and Boltzmann transport (12 atoms, 7 bands, 505 irreducible k-points): 10 s on 4 vCPUs (AMD EPYC).", "Together these used 88 vCPU-minutes."]}}